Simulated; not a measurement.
{"formula": "AgCoInF6", "space_group": "P-31c", "property": "relaxed structure and formation energy", "method": {"name": "r²SCAN+U (U = 2.3 eV on Co)", "program": "dft", "known_error": "On oxides and halides with a U in our tests, it missed measured formation enthalpies by 0.03 eV per atom and volumes by 1% on average. Its competing phases and elements may have used one too. Put on one zero, their energies agreed within 0.13 meV per atom in nine of ten, but about one magnetic run in fifty ended in another state."}, "notes": ["A learned potential took the relaxation's first steps, and DFT finished it. No distortion of lower symmetry was looked for, except any that an order of spins or orbitals brings, so the crystal may be unstable against one.", "The hull is built from a list of measured and predicted phases of these elements, in the same method. Most of those were relaxed by a learned potential and then loosely by DFT, which in a few left the potential's cell as it was.", "The energies of the metals with a U, and of O₂, F₂ and Cl₂, each have a shift that is fitted to measured formation enthalpies.", "In our tests on fluorides of Cr and Co, the method favoured the metal's higher valence by about 0.2 eV per metal atom, which bears on the energy above the hull.", "The formation energy is relative to fcc Ag, Co's fitted energy, tetragonal In and F₂'s fitted energy.", "Our list of phases has no other structure of this formula, so none was compared.", "In our tests on five chlorides and bromides, the gap in r²SCAN with a U was up to 1.5 eV too narrow. We have tested no fluoride, whose gap may be several eV too narrow.", "r²SCAN+U can choose the wrong magnetic order, or give one to a crystal that really has none."], "caution": "Some of these results are doubtful; see the notes after them.", "values": {"formation_energy_eV_per_atom": -2.27, "energy_above_hull_meV_per_atom": 43, "band_gap_eV": 2.07, "gap_is_direct": false, "least_direct_gap_eV": 2.09, "density_g_per_cm3": 4.97, "volume_Å3_per_atom": 14.69, "magnetic_order": "ferromagnetic", "kind_of_order_is_decided_in_this_method": false, "net_moment_μB_per_formula_unit": 3.0, "dimensions_of_bonding": 3, "is_polar": false, "nearest_neighbours_Å": {"Co–F": 2.05, "In–F": 2.09, "Ag–F": 2.46}, "neighbours": {"Ag": "6 F at 2.46 Å [AgF₆ octahedron]", "Co": "6 F at 2.05 Å [CoF₆ octahedron, angles 80 to 95°]", "In": "6 F at 2.09 Å [InF₆ octahedron, angles 78 to 96°]", "F": "1 Co at 2.05 Å, 1 In at 2.09 Å (Co–F–In 101°) and 1 Ag at 2.46 Å"}, "shortest_distances_of_other_pairs_Å": {"Co–In": 3.2}, "lowest_mixture_of_other_formulas": [{"formula": "Ag2InF5", "space_group": "Pnma", "share_of_atoms": 0.444, "formation_energy_eV_per_atom": -2.022, "structure_is_from": "Alexandria"}, {"formula": "CoF2", "space_group": "P4_2/mnm", "share_of_atoms": 0.333, "formation_energy_eV_per_atom": -2.363, "structure_is_from": "the Materials Project"}, {"formula": "InF3", "space_group": "R-3c", "share_of_atoms": 0.222, "formation_energy_eV_per_atom": -2.82, "structure_is_from": "the Materials Project"}], "energy_above_that_mixture_meV_per_atom": 43}, "structure": {"cell": {"a": 5.545, "c": 9.928}, "sites": [["Ag", "2b", 0, 0, 0], ["Co", "2c", "1/3", "2/3", 0.25], ["In", "2d", "2/3", "1/3", 0.25], ["F", "12i", 0.0051, 0.3668, 0.1417]], "relaxed_in": "r²SCAN+U (U = 2.3 eV on Co)", "before_relaxation": {"source": "a calculated one from the Alexandria database", "space_group": "P-31c", "cell": {"a": 5.61, "c": 10.24}, "sites": [["Ag", "2b", 0, 0, 0], ["Co", "2c", "1/3", "2/3", 0.25], ["In", "2d", "2/3", "1/3", 0.25], ["F", "12i", 0.0067, 0.3683, 0.1433]]}}, "notes_on_the_results": {"notes": ["The lowest orders that were compared lie within 1 meV per magnetic atom of each other, so in this method the crystal would order only below about 10 K, if at all, unless other pairs of spins couple more strongly.", "Through its 6 F, Ag shares corners with 6 Co and 6 In. Through its 6 F, Co shares edges with 3 In, and corners with 6 Ag. Through its 6 F, In shares edges with 3 Co, and corners with 6 Ag.", "The magnetic order is undecided, since the lowest states are too close to rank with confidence.", "Occupations of the d shells' natural orbitals, out of 1 for each spin, with U = 2.3 eV on Co: Co, majority 1.00 × 5 and minority 1.00 × 2, 0.09 × 2, 0.03.", "The electrons with a U may settle in several states, and this is the lowest that a search found in this cell.", "The band gap runs from the top of the valence bands at Γ in the minority spin to the bottom of the conduction bands at Γ in the other. The least direct gap within one spin lies at Γ."]}, "run_times": {"relaxation_and_ground_state": ["The learned potential PET-OMat, first guess at the structure, which DFT may not use (18 atoms): 11 s on 4 vCPUs (AMD EPYC).", "r²SCAN+U single point, 8 runs (18 atoms, spin-polarised): from 12 s (48 k-points, light settings) to 25 s (48 k-points) on 4 vCPUs (AMD EPYC), summing to 2.2 min.", "r²SCAN+U single point, 6 runs (spin-polarised): from 12 s (18 atoms, 196 k-points) to 26 s (36 atoms, 32 k-points, light settings) on 16 vCPUs (AMD EPYC), summing to 1.8 min.", "r²SCAN+U search for the lowest filling of the orbitals, 2 runs (18 atoms, 12 k-points, spin-polarised, light settings): 13 s to 1.9 min each on 4 vCPUs (AMD EPYC).", "r²SCAN+U relaxation (18 atoms, 48 k-points, spin-polarised, 7 steps): 17 s on 16 vCPUs (AMD EPYC).", "r²SCAN+U single point (18 atoms, 48 k-points, light settings): 14 s on 4 vCPUs (AMD EPYC).", "r²SCAN+U single point with band energies, 2 runs (18 atoms, 196 k-points, spin-polarised): 12 s (bands at 3 k-points) and 18 s (bands at 51 k-points) on 16 vCPUs (AMD EPYC).", "Together these used 60 vCPU-minutes."]}}